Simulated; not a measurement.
{"formula": "AmCm4O10", "space_group": "R-3m", "property": "magnetic ground state among collinear orders", "method": {"name": "r²SCAN", "program": "dft", "known_error": "On compounds of Ce, Yb and the actinides in our tests, it told rightly whether a magnet has a net moment or is an antiferromagnet in 29 of 41, and gave moments to 30 of 43 that have no magnetic order."}, "notes": ["The moments are spins alone, and a site's is that within a sphere whose radius is about 0.4 of its atom's shortest bond.", "A label such as Cm1 counts that element's sites, in the structure's order.", "The values with spin–orbit coupling rest on a further run, with no atom moved and the spins started along c. All the others leave it out.", "The polarisation is averaged over about 0.1 eV.", "Nearly all the compounds of Am and Cm from which the hull is built are copies of like elements' compounds, so a missing competing phase is likelier than usual.", "A partly filled 5f shell has several states in r²SCAN, and a calculation can end in one that is up to 0.1 eV per atom above the lowest, with another gap and another ranking of the magnetic orders. In our tests against measurement, r²SCAN bound trivalent americium too weakly, by about 0.8 eV for each Am atom, and tetravalent by 0.4. So it can make americium divalent where it really isn't.", "r²SCAN can give a metal moments that are too large, or that the real one lacks, and can choose the wrong order."], "caution": "Some of these results are doubtful; see the notes after them.", "values": {"magnetic_order": "ferromagnetic", "kind_of_order_is_decided_in_this_method": true, "net_moment_μB_per_formula_unit": 29.0, "magnetisation_T": 1.7, "site_moments_μB": {"Am": 4.4, "Cm1": 5.95, "Cm2": 6.03, "O1": -0.18, "O2": -0.2, "O3": -0.13, "O4": -0.22, "O5": -0.18}, "spin_polarisation_at_fermi_level_percent": 100, "whole_band_gap_of_the_insulating_spin_eV": 3.53, "with_spin_orbit": {"sizes_of_spin_moments_μB": {"Am": 4.17, "Cm": 5.75, "O": 0.15}, "net_spin_moment_μB_per_formula_unit": 28.12}, "without_it_on_the_same_k_points": {"sizes_of_spin_moments_μB": {"Am": 4.4, "Cm": 5.99, "O": 0.18}, "net_spin_moment_μB_per_formula_unit": 29.0}, "list_of_orders": [{"order": "parallel spins", "energy_meV_per_magnetic_atom": 0}, {"order": "spins opposed in none of the Am–Cm2 pairs at 3.79 Å, none of the Cm1–Cm2 pairs at 3.82 Å and 1/3 of the Cm1–Cm1 pairs at 3.84 Å", "energy_meV_per_magnetic_atom": 15.9}, {"order": "spins opposed in none of the Am–Cm2 pairs at 3.79 Å, all of the Cm1–Cm2 pairs at 3.82 Å and none of the Cm1–Cm1 pairs at 3.84 Å", "energy_meV_per_magnetic_atom": 20}, {"order": "Am opposed to Cm (spins opposed in all of the Am–Cm2 pairs at 3.79 Å, none of the Cm1–Cm2 pairs at 3.82 Å and none of the Cm1–Cm1 pairs at 3.84 Å)", "energy_meV_per_magnetic_atom": 42}]}, "structure": {"cell": {"a": 3.846, "c": 46.477}, "sites": [["Am", "3a", 0, 0, 0], ["Cm", "6c", 0, 0, 0.2003], ["Cm", "6c", 0, 0, 0.3995], ["O", "6c", 0, 0, 0.0469], ["O", "6c", 0, 0, 0.1498], ["O", "6c", 0, 0, 0.2512], ["O", "6c", 0, 0, 0.3477], ["O", "6c", 0, 0, 0.4496]], "relaxed_in": "r²SCAN", "starting_structure": "a guess, made by putting other elements into another crystal's structure, with its cell estimated from like compounds, by learned potentials and a fit to DFT's volumes"}, "ground_state": {"method": "r²SCAN", "program": "dft", "energy_above_hull_meV_per_atom": 3}, "notes_on_the_results": {"notes": ["By their coarse meshes of k-points, the list's energies can be several meV off.", "The moments on americium and curium are the spins alone, without the orbital moment, which opposes the spin and is usually as large or larger. The real moments on americium and curium, and their order, may be quite different, or they may vanish.", "This is the lowest state found from 19 collinear starts. The list's distances and energies, per Am or Cm atom, are from rougher runs with fewer k-points, on the structure relaxed from parallel spins. With the two compared states relaxed and with the full k-points, the best other state lies 13.8 meV per Am or Cm atom higher. The list leaves out further states, from +22 up.", "It is a half-metal, with its gap in the minority spin. r²SCAN puts the filled 5f levels of americium and curium too high and the empty ones too low, which can close a gap, and then makes its magnetic order and spin polarisation unreliable. Such salts are usually insulators, so the real crystal may well have a gap."]}}